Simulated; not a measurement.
{"series": "Bi adatoms at an A step (with a square microfacet) of metals' close-packed faces", "what_changes": "the substrate's metal", "about": "These values are gathered from the members' own records, and the series may have further members that aren't given here. A pair of members is compared in the methods that have both. The methods disagree on it if two put it in opposite orders, each by more than any stated margin, and it's otherwise too close to tell if one is within that margin. Signs are counted likewise. A percentage is null where the mean size is within the margin. Agreement between methods doesn't show that they're right.", "quantities": [{"quantity": "barrier for hopping along the step's foot, in eV", "methods_and_checks": ["Plane-wave PAW in the DFT code. Sites and paths were searched on a learned potential that was corrected to each member's first method, and were converged in every semilocal one, while any hybrid's values are single points. The steps lie only four to six rows apart, and wider terraces weren't tried. That, the slab's thinness and its k-mesh can each move a small value by a large part of itself. A barrier for hopping is the highest saddle on the lowest route that was found from the adatom's lowest site to a copy of it, less that site's energy. Against 5 measured barriers along steps, r²SCAN+rVV10's median error is 35% (0.27 eV), and against 10 measured Ehrlich–Schwoebel barriers it is 0.15 eV (120% of their mean size), with 0.68 eV the worst. PBEsol's are 39% and 136%, and RPBE's 30% and 98%. Always guessing the median measured value would err by 18% and 0.05 eV (44%), so both miss our marks. It was noticed afterwards that one measured descent probably counts from a trap at the step's brink. Counted so, r²SCAN+rVV10's median error falls to 0.10 eV (85%), which still misses. Real steps have kinks, at which descent can be easier."], "members": [{"member": "Mg(0001)", "r²SCAN+rVV10": 0.573, "PBEsol": 0.493, "RPBE": 0.472}, {"member": "Al(111)", "r²SCAN+rVV10": 0.361, "PBEsol": 0.32, "RPBE": 0.325}, {"member": "Ti(0001)", "PBEsol": 0.202, "r²SCAN+rVV10": 0.217, "RPBE": 0.183}, {"member": "Co(0001)", "note": "Its own record lists a doubt.", "RPBE": 0.257, "r²SCAN+rVV10": 0.269}, {"member": "fcc Co(111)", "RPBE": 0.237, "r²SCAN+rVV10": 0.242}, {"member": "Ni(111)", "RPBE": 0.271, "r²SCAN+rVV10": 0.283}, {"member": "Cu(111)", "r²SCAN+rVV10": 0.258, "PBEsol": 0.257, "RPBE": 0.241}, {"member": "Zn(0001)", "r²SCAN+rVV10": 0.489, "PBEsol": 0.44, "RPBE": 0.44}, {"member": "Zr(0001)", "note": "Its own record lists a doubt.", "PBEsol": 0.223, "r²SCAN+rVV10": 0.188, "RPBE": 0.214}, {"member": "Ru(0001)", "note": "Its own record lists a doubt.", "PBEsol": 0.475, "r²SCAN+rVV10": 0.486, "RPBE": 0.428}, {"member": "Rh(111)", "note": "Its own record lists a doubt.", "PBEsol": 0.444, "r²SCAN+rVV10": 0.436, "RPBE": 0.398}, {"member": "Pd(111)", "note": "Its own record lists a doubt.", "PBEsol": 0.417, "r²SCAN+rVV10": 0.392, "RPBE": 0.371}, {"member": "Ag(111)", "r²SCAN+rVV10": 0.328, "PBEsol": 0.354, "RPBE": 0.305}, {"member": "Hf(0001)", "note": "Its own record lists a doubt.", "PBEsol": 0.247, "RPBE": 0.246}, {"member": "Re(0001)", "r²SCAN+rVV10": 0.768, "PBEsol": 0.717, "RPBE": 0.688}, {"member": "Os(0001)", "r²SCAN+rVV10": 0.588, "PBEsol": 0.575, "RPBE": 0.529}, {"member": "Ir(111)", "r²SCAN+rVV10": 0.603, "PBEsol": 0.596, "RPBE": 0.554}, {"member": "Pt(111)", "note": "Its own record lists a doubt.", "PBEsol": 0.54, "r²SCAN+rVV10": 0.528, "RPBE": 0.489}, {"member": "Au(111)", "r²SCAN+rVV10": 0.525, "PBEsol": 0.55, "RPBE": 0.481}]}, {"quantity": "Ehrlich–Schwoebel barrier, by a hop, in eV", "methods_and_checks": ["Plane-wave PAW in the DFT code. Sites and paths were searched on a learned potential that was corrected to each member's first method, and were converged in every semilocal one, while any hybrid's values are single points. The steps lie only four to six rows apart, and wider terraces weren't tried. That, the slab's thinness and its k-mesh can each move a small value by a large part of itself. An Ehrlich–Schwoebel barrier is the descent's saddle less that of the terrace's hop. Against 5 measured barriers along steps, r²SCAN+rVV10's median error is 35% (0.27 eV), and against 10 measured Ehrlich–Schwoebel barriers it is 0.15 eV (120% of their mean size), with 0.68 eV the worst. PBEsol's are 39% and 136%, and RPBE's 30% and 98%. Always guessing the median measured value would err by 18% and 0.05 eV (44%), so both miss our marks. It was noticed afterwards that one measured descent probably counts from a trap at the step's brink. Counted so, r²SCAN+rVV10's median error falls to 0.10 eV (85%), which still misses. Real steps have kinks, at which descent can be easier."], "members": [{"member": "Mg(0001)", "r²SCAN+rVV10": 0.434, "PBEsol": 0.469, "RPBE": 0.357}, {"member": "Al(111)", "r²SCAN+rVV10": 0.227, "PBEsol": 0.279, "RPBE": 0.175}, {"member": "Ti(0001)", "PBEsol": 0.964, "r²SCAN+rVV10": 0.853, "RPBE": 0.781}, {"member": "Co(0001)", "note": "Its own record lists a doubt.", "RPBE": 0.46}, {"member": "fcc Co(111)", "RPBE": 0.451, "r²SCAN+rVV10": 0.724}, {"member": "Ni(111)", "RPBE": 0.46, "r²SCAN+rVV10": 0.531}, {"member": "Cu(111)", "r²SCAN+rVV10": 0.504, "PBEsol": 0.505, "RPBE": 0.411}, {"member": "Zn(0001)", "r²SCAN+rVV10": -0.045, "PBEsol": -0.059, "RPBE": -0.042}, {"member": "Zr(0001)", "note": "Its own record lists a doubt.", "PBEsol": 0.927, "r²SCAN+rVV10": 0.909, "RPBE": 0.813}, {"member": "Ru(0001)", "note": "Its own record lists a doubt.", "PBEsol": 0.401, "r²SCAN+rVV10": 0.404, "RPBE": 0.287}, {"member": "Rh(111)", "note": "Its own record lists a doubt.", "PBEsol": 0.456, "r²SCAN+rVV10": 0.486, "RPBE": 0.373}, {"member": "Pd(111)", "note": "Its own record lists a doubt.", "PBEsol": 0.807, "r²SCAN+rVV10": 0.869, "RPBE": 0.733}, {"member": "Ag(111)", "r²SCAN+rVV10": 0.486, "PBEsol": 0.5, "RPBE": 0.417}, {"member": "Hf(0001)", "note": "Its own record lists a doubt.", "PBEsol": 0.812, "r²SCAN+rVV10": 0.742, "RPBE": 0.655}, {"member": "Re(0001)", "r²SCAN+rVV10": 0.322, "PBEsol": 0.363, "RPBE": 0.241}, {"member": "Os(0001)", "r²SCAN+rVV10": -0.055, "PBEsol": -0.015, "RPBE": -0.115}, {"member": "Ir(111)", "r²SCAN+rVV10": -0.073, "PBEsol": -0.086, "RPBE": -0.139}, {"member": "Pt(111)", "note": "Its own record lists a doubt.", "PBEsol": 0.206, "r²SCAN+rVV10": 0.239, "RPBE": 0.159}, {"member": "Au(111)", "r²SCAN+rVV10": 0.111, "PBEsol": 0.141, "RPBE": 0.103}], "agreement": {"margin": 0.02, "r²SCAN+rVV10 against RPBE": {"on_each_member's_sign": {"agree": 18, "disagree": 0}, "on_each_pair's_order": {"agree": 143, "disagree": 0, "too_close_to_tell": 10}, "mean_difference": 0.086, "mean_absolute_difference_as_percent_of_the_mean_size": 23.2, "mean_absolute_difference_in_changes_between_members_as_percent_of_their_mean_size": 16.6}, "PBEsol against RPBE": {"on_each_member's_sign": {"agree": 15, "disagree": 0, "too_close_to_tell": 1}, "on_each_pair's_order": {"agree": 114, "disagree": 2, "too_close_to_tell": 4}, "mean_difference": 0.0913, "mean_absolute_difference_as_percent_of_the_mean_size": 25.8, "mean_absolute_difference_in_changes_between_members_as_percent_of_their_mean_size": 15.0}}}, {"quantity": "Ehrlich–Schwoebel barrier, by exchange, in eV", "methods_and_checks": ["Plane-wave PAW in the DFT code. Sites and paths were searched on a learned potential that was corrected to each member's first method, and were converged in every semilocal one, while any hybrid's values are single points. The steps lie only four to six rows apart, and wider terraces weren't tried. That, the slab's thinness and its k-mesh can each move a small value by a large part of itself. An Ehrlich–Schwoebel barrier is the descent's saddle less that of the terrace's hop. Against 5 measured barriers along steps, r²SCAN+rVV10's median error is 35% (0.27 eV), and against 10 measured Ehrlich–Schwoebel barriers it is 0.15 eV (120% of their mean size), with 0.68 eV the worst. PBEsol's are 39% and 136%, and RPBE's 30% and 98%. Always guessing the median measured value would err by 18% and 0.05 eV (44%), so both miss our marks. It was noticed afterwards that one measured descent probably counts from a trap at the step's brink. Counted so, r²SCAN+rVV10's median error falls to 0.10 eV (85%), which still misses. Real steps have kinks, at which descent can be easier."], "members": [{"member": "Mg(0001)", "r²SCAN+rVV10": -0.098, "PBEsol": -0.119, "RPBE": -0.04}, {"member": "Al(111)", "PBEsol": 0.193, "RPBE": 0.236}, {"member": "Ti(0001)", "PBEsol": 0.092, "r²SCAN+rVV10": 0.059, "RPBE": 0.248}, {"member": "Co(0001)", "note": "Its own record lists a doubt.", "RPBE": 0.43}, {"member": "fcc Co(111)", "RPBE": 0.393, "r²SCAN+rVV10": 0.399}, {"member": "Ni(111)", "RPBE": 0.405, "r²SCAN+rVV10": 0.489}, {"member": "Cu(111)", "r²SCAN+rVV10": 0.112, "PBEsol": 0.115, "RPBE": 0.045}, {"member": "Zn(0001)", "r²SCAN+rVV10": -0.045, "PBEsol": -0.059, "RPBE": -0.042}, {"member": "Zr(0001)", "note": "Its own record lists a doubt.", "PBEsol": 0.011, "r²SCAN+rVV10": 0.131, "RPBE": 0.252}, {"member": "Rh(111)", "note": "Its own record lists a doubt.", "PBEsol": 0.733, "r²SCAN+rVV10": 0.701, "RPBE": 0.626}, {"member": "Pd(111)", "note": "Its own record lists a doubt.", "PBEsol": 0.312, "r²SCAN+rVV10": 0.297, "RPBE": 0.236}, {"member": "Ag(111)", "r²SCAN+rVV10": -0.039, "PBEsol": -0.021, "RPBE": -0.077}, {"member": "Hf(0001)", "note": "Its own record lists a doubt.", "PBEsol": 0.436, "r²SCAN+rVV10": 0.5, "RPBE": 0.55}, {"member": "Pt(111)", "note": "Its own record lists a doubt.", "PBEsol": 0.308, "r²SCAN+rVV10": 0.285, "RPBE": 0.192}, {"member": "Au(111)", "r²SCAN+rVV10": -0.291, "PBEsol": -0.248, "RPBE": -0.266}]}, {"quantity": "energy at the step's foot, from the terrace, in eV", "methods_and_checks": ["Plane-wave PAW in the DFT code. Sites and paths were searched on a learned potential that was corrected to each member's first method, and were converged in every semilocal one, while any hybrid's values are single points. The steps lie only four to six rows apart, and wider terraces weren't tried. That, the slab's thinness and its k-mesh can each move a small value by a large part of itself. It is negative where the step's foot binds the adatom more strongly than the terrace does. It wasn't checked against measurements."], "members": [{"member": "Mg(0001)", "r²SCAN+rVV10": -0.823, "PBEsol": -0.758, "RPBE": -0.653}, {"member": "Al(111)", "r²SCAN+rVV10": -0.383, "PBEsol": -0.386, "RPBE": -0.266}, {"member": "Ti(0001)", "PBEsol": -0.559, "r²SCAN+rVV10": -0.645, "RPBE": -0.501}, {"member": "Co(0001)", "note": "Its own record lists a doubt.", "RPBE": -0.584}, {"member": "fcc Co(111)", "RPBE": -0.599, "r²SCAN+rVV10": -0.492}, {"member": "Ni(111)", "RPBE": -0.69, "r²SCAN+rVV10": -0.837}, {"member": "Cu(111)", "r²SCAN+rVV10": -0.861, "PBEsol": -0.866, "RPBE": -0.693}, {"member": "Zn(0001)", "r²SCAN+rVV10": -1.136, "PBEsol": -1.058, "RPBE": -0.837}, {"member": "Zr(0001)", "note": "Its own record lists a doubt.", "PBEsol": -0.622, "r²SCAN+rVV10": -0.643, "RPBE": -0.531}, {"member": "Ru(0001)", "note": "Its own record lists a doubt.", "PBEsol": -1.026, "r²SCAN+rVV10": -1.002, "RPBE": -0.847}, {"member": "Rh(111)", "note": "Its own record lists a doubt.", "PBEsol": -0.969, "r²SCAN+rVV10": -0.929, "RPBE": -0.757}, {"member": "Pd(111)", "note": "Its own record lists a doubt.", "PBEsol": -0.902, "r²SCAN+rVV10": -0.889, "RPBE": -0.725}, {"member": "Ag(111)", "r²SCAN+rVV10": -0.835, "PBEsol": -0.844, "RPBE": -0.644}, {"member": "Hf(0001)", "note": "Its own record lists a doubt.", "PBEsol": -0.643, "r²SCAN+rVV10": -0.633, "RPBE": -0.495}, {"member": "Re(0001)", "r²SCAN+rVV10": -1.102, "PBEsol": -1.078, "RPBE": -0.921}, {"member": "Os(0001)", "r²SCAN+rVV10": -1.209, "PBEsol": -1.187, "RPBE": -1.014}, {"member": "Ir(111)", "r²SCAN+rVV10": -1.041, "PBEsol": -1.07, "RPBE": -0.86}, {"member": "Pt(111)", "note": "Its own record lists a doubt.", "PBEsol": -0.791, "r²SCAN+rVV10": -0.761, "RPBE": -0.606}, {"member": "Au(111)", "r²SCAN+rVV10": -0.844, "PBEsol": -0.862, "RPBE": -0.648}], "agreement": {"margin": 0.02, "r²SCAN+rVV10 against RPBE": {"on_each_member's_sign": {"agree": 18, "disagree": 0}, "on_each_pair's_order": {"agree": 134, "disagree": 5, "too_close_to_tell": 14}, "mean_difference": -0.154, "mean_absolute_difference_as_percent_of_the_mean_size": 24.4, "mean_absolute_difference_in_changes_between_members_as_percent_of_their_mean_size": 33.7}, "PBEsol against RPBE": {"on_each_member's_sign": {"agree": 16, "disagree": 0}, "on_each_pair's_order": {"agree": 108, "disagree": 2, "too_close_to_tell": 10}, "mean_difference": -0.164, "mean_absolute_difference_as_percent_of_the_mean_size": 23.8, "mean_absolute_difference_in_changes_between_members_as_percent_of_their_mean_size": 25.2}}}, {"quantity": "adsorption energy at the step's foot, in eV", "methods_and_checks": ["Plane-wave PAW in the DFT code. Sites and paths were searched on a learned potential that was corrected to each member's first method, and were converged in every semilocal one, while any hybrid's values are single points. The steps lie only four to six rows apart, and wider terraces weren't tried. That, the slab's thinness and its k-mesh can each move a small value by a large part of itself. An adsorption energy is from the clean slab and the free atom, and is negative where the atom binds. Against 26 measured adsorption energies of metal atoms, nearly all on metals, r²SCAN+rVV10's median error is 26% (0.53 eV; always guessing the measured median gives 15%), and it binds too strongly in 21. That misses our mark of 10%."], "members": [{"member": "Mg(0001)", "r²SCAN+rVV10": -3.656, "PBEsol": -3.911, "RPBE": -3.131}, {"member": "Al(111)", "r²SCAN+rVV10": -3.222, "PBEsol": -3.591, "RPBE": -2.75}, {"member": "Ti(0001)", "PBEsol": -5.036, "r²SCAN+rVV10": -4.775, "RPBE": -4.117}, {"member": "Co(0001)", "note": "Its own record lists a doubt.", "RPBE": -3.585, "r²SCAN+rVV10": -4.198}, {"member": "fcc Co(111)", "RPBE": -3.61, "r²SCAN+rVV10": -4.168}, {"member": "Ni(111)", "RPBE": -3.835, "r²SCAN+rVV10": -4.471}, {"member": "Cu(111)", "r²SCAN+rVV10": -3.895, "PBEsol": -4.175, "RPBE": -3.073}, {"member": "Zn(0001)", "r²SCAN+rVV10": -3.086, "PBEsol": -3.372, "RPBE": -2.459}, {"member": "Zr(0001)", "note": "Its own record lists a doubt.", "PBEsol": -5.018, "r²SCAN+rVV10": -4.794, "RPBE": -4.12}, {"member": "Ru(0001)", "note": "Its own record lists a doubt.", "PBEsol": -5.517, "r²SCAN+rVV10": -5.228, "RPBE": -4.373}, {"member": "Rh(111)", "note": "Its own record lists a doubt.", "PBEsol": -5.602, "r²SCAN+rVV10": -5.3, "RPBE": -4.39}, {"member": "Pd(111)", "note": "Its own record lists a doubt.", "PBEsol": -5.479, "r²SCAN+rVV10": -5.046, "RPBE": -4.207}, {"member": "Ag(111)", "r²SCAN+rVV10": -3.335, "PBEsol": -3.676, "RPBE": -2.558}, {"member": "Hf(0001)", "note": "Its own record lists a doubt.", "PBEsol": -4.884, "r²SCAN+rVV10": -4.737, "RPBE": -4.014}, {"member": "Re(0001)", "r²SCAN+rVV10": -5.024, "PBEsol": -5.291, "RPBE": -4.217}, {"member": "Os(0001)", "r²SCAN+rVV10": -5.378, "PBEsol": -5.62, "RPBE": -4.501}, {"member": "Ir(111)", "r²SCAN+rVV10": -5.456, "PBEsol": -5.694, "RPBE": -4.526}, {"member": "Pt(111)", "note": "Its own record lists a doubt.", "PBEsol": -5.493, "r²SCAN+rVV10": -5.207, "RPBE": -4.325}, {"member": "Au(111)", "r²SCAN+rVV10": -3.648, "PBEsol": -4.015, "RPBE": -2.88}], "agreement": {"margin": 0.02, "all methods": {"on_each_member's_sign": {"agree": 19, "disagree": 0}, "on_each_pair's_order": {"agree": 162, "disagree": 4, "too_close_to_tell": 5}}, "RPBE against r²SCAN+rVV10": {"on_each_member's_sign": {"agree": 19, "disagree": 0}, "on_each_pair's_order": {"agree": 164, "disagree": 3, "too_close_to_tell": 4}, "mean_difference": 0.734, "mean_absolute_difference_as_percent_of_the_mean_size": 16.5, "mean_absolute_difference_in_changes_between_members_as_percent_of_their_mean_size": 17.7}, "PBEsol against r²SCAN+rVV10": {"on_each_member's_sign": {"agree": 16, "disagree": 0}, "on_each_pair's_order": {"agree": 116, "disagree": 0, "too_close_to_tell": 4}, "mean_difference": -0.287, "mean_absolute_difference_as_percent_of_the_mean_size": 6.4, "mean_absolute_difference_in_changes_between_members_as_percent_of_their_mean_size": 7.7}}}]}